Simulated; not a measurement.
{"formula": "BaTe", "space_group": "Fm-3m", "property": "Raman spectrum", "method": {"name": "harmonic modes at Γ, from force constants by displacements in r²SCAN+rVV10, and Born charges by perturbation theory in r²SCAN", "program": "The DFT code, with our own scripts for the modes and their symmetries", "known_error": "In our tests on 40 insulators, half of 110 measured Raman lines were met within 1.4%, and nine in ten within 7%."}, "notes": ["The values leave out spin–orbit coupling.", "The remaining notes are on the crystal's structure and ground state.", "The gap in r²SCAN+rVV10 is typically 20 to 30% too narrow, by our tests.", "With spin–orbit coupling a gap in r²SCAN+rVV10 is usually too narrow, so it needn't be nearer the real one than the gap without."], "values": {"lines_allowed_by_symmetry": 0, "strongest_line_cm-1": null, "strongest_line_percent_of_area": null, "strongest_line_efficiency_1e-9_per_cm_per_sr": 0, "total_efficiency_1e-9_per_cm_per_sr": 0, "lines": [], "optical_modes_by_where_symmetry_allows_them": {"infrared": "T1u"}, "mean_electronic_permittivity": 5.38}, "measured": ["Measured: electronic permittivity 5.3 (rock-salt).", "Measured: electronic permittivity 5.66 (rock-salt)."], "structure": {"cell": {"a": 7.016}, "sites": [["Ba", "4a", 0, 0, 0], ["Te", "4b", 0.5, 0.5, 0.5]], "relaxed_in": "r²SCAN+rVV10", "starting_structure": "a measured one from the Crystallography Open Database"}, "ground_state": {"method": "r²SCAN+rVV10", "program": "dft", "energy_above_hull_meV_per_atom": 0, "magnetic_order": "none"}, "notes_on_the_results": {"notes": ["There is no first-order Raman line. Weaker scattering by pairs of phonons isn't calculated.", "A separate calculation of its harmonic spectrum, by frozen waves, found no imaginary mode at its own wavevectors."]}, "run_times": {"this_property": ["r²SCAN+rVV10 finite-difference Γ-point phonons with their ground state (2 atoms, 6×6×6 k-mesh): 14 s on 4 vCPUs (AMD EPYC).", "r²SCAN DFPT permittivity and Born charges with their ground state (2 atoms, 6×6×6 k-mesh, further k-points of its own for the field's response): 15 s on 4 vCPUs (Intel Xeon).", "Together these used 1.9 vCPU-minutes."]}}